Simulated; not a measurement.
{"film": "amorphous In–Ga oxide (In:Ga = 1:1)", "defect": "an oxygen vacancy", "method": "Plane-wave PAW DFT in VASP 6.6.1, with the potentials In_d, Ga_d_GW, Zn, O and H, at 450 eV, in a periodic amorphous cell of about 72 metal atoms, made self-consistent at the one k-point (¼, ¼, ¼). Each run begins with a rough one in PBEsol, which in a charged cell gives a BRMIX warning, as it starts from neutral atoms. Every run is a single point at a structure that r²SCAN relaxed in our DFT code, in a cell that a learned potential had quenched. A defect's structure is a minimum from a search about one site. It needn't be the lowest there, nor its charge the stable one. The cell has one defect for about 100 O, and a uniform background cancels any charge. Its O are matched to the perfect film's by the least movement, which also names any vacant site, and a distance from the defect is from the nearest of that site and its H. r²SCAN and LAK are meta-GGAs, and HSE06 is a screened hybrid. A shift is a core electron's binding energy, as XPS sees it, less its element's mean in the perfect cell. An initial-state shift has no hole, and is that of the depth of r²SCAN's 1s level, for the metals too. A shift with the hole comes from the cost in total energy of taking an electron from one atom's O 1s, In 3d, Ga 2p or Zn 2p shell and out of the cell, while the valence electrons relax, without spin, and the atoms and the other core electrons are held. That cost less the 1s level's depth is set against its mean over eight O, or two atoms of that metal, drawn at random from the perfect cell, and the difference is added to the initial-state shift. A defect's cell is aligned with the perfect one on the levels of the half of the atoms that lie furthest from the defect. The atoms described are any hydroxyl's O, the nearest metal to any H on metal and, where electrons are trapped, the nearby metal or pair of metals whose spheres gain most s electrons in r²SCAN. Beside an H, those must also match the metals that hold the electrons in our DFT code. If that leaves no O or no metal, the most changed one is added, which is that within 4 Å whose 1s level the defect moves most, up or down. In, Ga and Zn count as bonded to O within 2.65, 2.35 and 2.5 Å, and to H within 2.45, 2.2 and 2.25, and H to O within 1.3.", "film's_making": "The film is modelled by 8 cubic, periodic and stoichiometric cells of 180 atoms, with no surface and no hydrogen of their own. A learned potential cooled each from a melt, at 10 K/ps from 1,900 to 700 K, at no pressure. r²SCAN relaxed the cells to zero pressure, though a cube keeps a shear stress of about 1 GPa, and aged them: it put a vacancy (neutral, and +2) or a proton at each O, or a hydride beside each metal atom, relaxed, undid that and relaxed again, and kept any form that was over 0.04 eV lower with no O–O or metal–metal bond. A wider search can still find lower ones. A sputtered or ALD film isn't made so, and its structure may differ.", "known_errors": "An initial-state shift can have the wrong sign beside a defect: in our first 450 or so defects, r²SCAN's hole added 0.4 to 1.0 eV at a hydroxyl, and took 0.3 to 1.0 eV from a metal with trapped electrons, 0.2 ± 0.1 from a hydride's metal and 0.1 ± 0.2 from an O beside a vacancy. Beside a charged defect that was alone, with no free carriers, the shifts would be roughly 0.2 eV higher for each positive charge and lower for each negative one, which can be 100% of them, and that isn't added. The few drawn atoms leave the zero of the shifts with a hole unsure by about 0.04 eV, or 8% of a shift of 0.5 eV. In five defects' cells, a cutoff of 600 eV or four k-points moved r²SCAN's shifts by at most 0.01 eV, or 2% of their mean size. Between gases, such shifts were within about 5% of those of PySCF with all electrons, though each metal had only two or three gases. No larger cell was tried, and no second code has repeated a film.", "lab_check": "Against hydroxyls' measured O 1s shifts in eight crystalline hydroxides and oxyhydroxides, r²SCAN's were 14% (0.16 eV) off on average, mostly too small, which passes our bar of 25%. LAK's and HSE06's were 12% off. In amorphous InGaZnO₄, ZnGa₂O₄ and ZnAl₂O₄, seven separations of O 1s from a metal's line, less the same in that metal's own oxide, were 92% (0.23 eV) off in r²SCAN, which misses that bar, though the sources themselves scatter by 0.1 to 0.3 eV. The shifts of metal–metal bonds in GaSe and InSe had the right sign and were 33% too small, but are too few for a test. No shift at a vacancy or a hydride was checked.", "series": "XPS shifts: oxygen vacancies in amorphous In–Ga oxide (In:Ga = 1:1)", "cell": {"name": "cell 2, site 105", "atoms_with_no_defect": "In36 Ga36 O108", "side_Å": 13.21, "film's_density_g/cm³": 6.02}, "charge": "0", "metals_about_the_vacant_site_in_the_perfect_film": "InGa2", "atoms_within_4_Å_of_the_defect_or_described_below,_by_their_numbers_in_this_cell,_xyz_in_Å": "the vacant site: 0.00 0.00 0.00; Ga 52: -0.19 -1.18 -1.07; In 4: 1.62 -1.28 0.73; O 140: -2.01 -1.00 -1.37; O 101: 0.11 2.07 -2.03; Ga 65: -1.03 2.78 -0.81; O 161: 0.31 -1.02 -2.90; O 177: -0.46 3.04 0.90; O 150: 0.12 -3.12 -0.77; O 112: 0.46 -2.55 2.04; O 114: 2.52 2.12 1.14; O 152: -2.71 2.08 -0.74; O 78: 2.77 -0.34 2.19; O 72: 3.26 -1.02 -1.14; Ga 71: 0.99 2.97 2.01; O 166: -2.67 0.84 2.54; In 23: -3.57 0.29 -1.20", "about_this_form": ["The perfect film here is a lower form of the cell, to which the search for this defect led, though the drawn atoms are the first form's."], "atoms": [{"line": "O 1s of atom 101", "is": "the most changed O within 4 Å", "neighbours_(and_how_many_O_each_metal_has)": "Ga at 1.81 Å (4 O), In at 2.06 Å (6 O), In at 2.30 Å (6 O)", "from_the_defect_Å": 2.9, "in_the_perfect_film": "Ga at 1.84 Å (4 O), In at 2.03 Å (5 O), In at 2.21 Å (6 O)", "moved_from_there_Å": 0.11, "initial-state_shift_in_r²SCAN_eV": 0.07, "of_which_the_change_from_the_perfect_film_eV": 0.35, "shift_with_the_hole_eV": {"r²SCAN": 0.07, "LAK": 0.09, "HSE06": 0.08}}, {"line": "In 3d of atom 4", "is": "a metal with a share of the trapped electrons", "neighbours": "O at 2.08, 2.14, 2.17 and 2.50 Å; nearest metal Ga at 2.55 Å", "from_the_defect_Å": 2.19, "in_the_perfect_film": "O at 2.10, 2.14, 2.15, 2.23, 2.24 and 2.33 Å; nearest metal Ga at 2.94 Å", "moved_from_there_Å": 0.09, "s_electrons_gained_in_r²SCAN": 0.16, "initial-state_shift_in_r²SCAN_eV": -0.04, "of_which_the_change_from_the_perfect_film_eV": 0.06, "shift_with_the_hole_eV": {"r²SCAN": -0.49, "LAK": -0.51, "HSE06": -0.56}}, {"line": "Ga 2p of atom 52", "is": "a metal with a share of the trapped electrons", "neighbours": "O at 1.86, 1.90 and 1.99 Å; nearest metal In at 2.55 Å", "from_the_defect_Å": 1.61, "in_the_perfect_film": "O at 1.82, 1.85, 1.86 and 1.87 Å; nearest metal In at 2.94 Å", "moved_from_there_Å": 0.41, "s_electrons_gained_in_r²SCAN": 0.1, "initial-state_shift_in_r²SCAN_eV": 0.14, "of_which_the_change_from_the_perfect_film_eV": 0.23, "shift_with_the_hole_eV": {"r²SCAN": -0.37, "LAK": -0.42, "HSE06": -0.39}}], "other_atoms_within_4_Å": {"columns": "the atom (and its neighbours), its distance from the defect in Å, its initial-state shift in r²SCAN, and the change in that from the perfect film, in eV", "rows": ["O 140 (In2Ga) 2.63 0.09 0.08", "Ga 65 (4 O) 3.08 0.17 0.34", "O 161 (In2Ga2) 3.09 0.03 0.02", "O 177 (InGa2) 3.20 -0.01 0.01", "O 150 (InGa2, was In2Ga2) 3.22 -0.14 -0.24", "O 112 (In2Ga) 3.30 -0.46 -0.26", "O 114 (InGa2) 3.48 -0.29 0.06", "O 152 (In2Ga) 3.50 0.08 0.04", "O 78 (InGa2) 3.54 0.09 0.05", "O 72 (In3Ga, was In3) 3.60 0.11 -0.09", "Ga 71 (4 O) 3.72 -0.04 0.11", "O 166 (In2Ga) 3.77 0.16 -0.02", "In 23 (4 O) 3.78 -0.28 0.05"]}, "initial-state_shifts_in_r²SCAN_of_the_cell's_107_O": {"mean_change_from_the_perfect_film_of_the_11_within_4_Å_eV": 0.0, "greatest_eV": {"here": 0.8, "at_the_same_sites_in_the_perfect_film": 0.78}, "number_over_+0.8_eV": {"here": 0, "at_the_same_sites_in_the_perfect_film": 0}}, "mean_seconds_for_one_hole_on_16_vCPUs,_with_the_last_two_starting_from_r²SCAN's_orbitals": {"the start in PBEsol": 381, "r²SCAN": 508, "LAK": 614, "HSE06": 3565}, "run_times": ["r²SCAN ground state, with core levels and field gradients, in VASP, 2 runs (179 to 180 atoms): 965 to 1,030 s each on 16 vCPUs (AMD EPYC).", "single points with a core hole in r²SCAN, then LAK, then HSE06, in VASP, 3 runs (179 atoms): 4,000 to 5,666 s each on 16 vCPUs (AMD EPYC, Intel Xeon).", "LAK ground state, with core levels and field gradients, in VASP (179 atoms): 1,027 s on 16 vCPUs (AMD EPYC).", "HSE06 ground state, with core levels and field gradients, in VASP (179 atoms): 2,637 s on 16 vCPUs (AMD EPYC)."]}